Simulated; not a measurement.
{"formula": "NaF", "space_group": "Fm-3m", "property": "relaxed structure and ground state", "method": {"name": "vdW-DF3-opt2", "program": "VASP 6.6.1", "in_general": "The crystal is relaxed with density functional theory in VASP, a plane-wave PAW code, using vdW-DF3-opt2, a nonlocal van der Waals functional, with spin. DFT starts from a learned potential's guess (PET-MAD or PET-OMat) where that lies near the starting structure, and from the starting structure too where the guess goes far. A few collinear magnetic orders are tried wherever a moment survives, and the relaxation keeps the starting symmetry unless such an order lowers it. All this is at 0 K, for perfectly ordered crystals, without zero-point energy, spin–orbit coupling or a Hubbard U. VASP gives the energies, forces and stresses, and our own optimiser moves the atoms and the cell, with the stress corrected for the finite cutoff."}, "values": {"volume_Å3_per_atom": 12.39, "density_g_per_cm3": 2.81, "formation_energy_eV_per_atom": -2.856, "band_gap_eV": 6.24, "least_direct_gap_eV": 6.24, "magnetic_order": "none"}, "structure": {"cell": {"a": 4.628}, "sites": [["Na", "4a", 0, 0, 0], ["F", "4b", 0.5, 0.5, 0.5]], "relaxed_in": "vdW-DF3-opt2", "starting_structure": "a measured one from the Crystallography Open Database", "before_relaxation": {"space_group": "Fm-3m", "cell": {"a": 4.634}, "sites": [["Na", "4a", 0, 0, 0], ["F", "4b", 0.5, 0.5, 0.5]]}}, "measured": ["Measured at 303 K: a = 4.634 Å (Deshpande, Acta Crystallographica, 1961; COD 9007457). The relaxed volume is 0.4% smaller."], "notes_on_the_results": {"notes": ["Relaxed NaF: space group Fm-3m, 2 atoms in the primitive cell, 12.39 Å³ per atom, 2.81 g/cm³", "Neighbours: Na has 6 F at 2.31 Å [NaF₆ octahedron]. F has 6 Na at 2.31 Å. The shortest Na–Na distance is 3.27 Å.", "Formation energy: −2.856 eV per atom, from bcc Na (space group Im-3m) and F₂ molecules.", "Magnetism: no moments survive from a start with parallel spins.", "Band gap (vdW-DF3-opt2): 6.24 eV, direct, at Γ."]}, "run_times": {"this_calculation": ["VASP, vdW-DF3-opt2 single point, 2 runs (2 atoms): 12 s (9×9×9 k-mesh) and 25 s (6×6×6 k-mesh, spin-polarised, light settings) on 16 vCPUs (AMD EPYC).", "The learned potential PET-OMat, finite-difference Hessian to precondition DFT's relaxation (2 atoms): 16 s on 4 vCPUs (AMD EPYC).", "VASP, vdW-DF3-opt2 relaxation (2 atoms, 6×6×6 k-mesh, 3 steps): 22 s on 16 vCPUs (AMD EPYC).", "VASP, vdW-DF3-opt2 single point with band energies (2 atoms, 7×7×7 k-mesh, bands at 85 k-points): 15 s on 16 vCPUs (AMD EPYC).", "Together these used 21 vCPU-minutes."]}}